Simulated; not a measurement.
{"formula": "Sr2IrPdAl4", "space_group": "Amm2", "property": "orbital make-up of the electronic states", "method": {"name": "r²SCAN, with Löwdin's projections of the states", "program": "our DFT code", "known_error": "In our tests on 61 crystals, our DFT code and VASP agreed within 0.05 eV on a centre and 1 point on a share nine times in ten, but another choice of orbitals often changes a share by 10 to 60% of itself, and typically moves a centre by 0.1 eV, or by 0.3 for an early metal's d and 0.7 for a metal's p."}, "notes": ["Our DFT code projects the states on free atoms' orbitals, made orthogonal by Löwdin's method, and our own script averages over energy, so counts and shares are approximate.", "A shell's centre is the mean energy of the middle 80% of its filled states, over all its element's atoms, and its marks are the means around their 10% and 90% points. Its count includes its share of the bonds, so a formally empty shell has one too.", "Energies are from the Fermi level, and states are counted down to −12 eV, or −17 for Al 3p. A shell may have gaps between its marks, so its centre is a mean and needn't be a level. Weight in a distant band can pull a mark far out, and the centre too.", "Densities of states are of both spins, and are converged to about 5%, except beside narrow peaks and in dips. Those at the Fermi level are averaged over about 0.1 eV, so beside a steep edge they take in its tail.", "The rest of the states lies in shells that aren't named, such as most elements' outer s, or in no orbital, as between the atoms. Most metals' empty p shells aren't projected on, so their neighbours' counts and shares take in part of that weight.", "The empty d shell of Sr is projected on for the shares, and not for the counts.", "The d shell of Sr is wide enough to take in part of the neighbours' states, so its weight at the Fermi level can be too high.", "These states are calculated without spin–orbit coupling, which would split Ir 5d."], "structure": {"cell": {"a": 7.356, "b": 4.241, "c": 11.462}, "sites": [["Sr", "2a", 0, 0, 0], ["Sr", "2b", 0.5, 0, 0.0955], ["Ir", "2a", 0, 0, 0.2666], ["Pd", "2b", 0.5, 0, 0.8283], ["Al", "4c", 0.1841, 0, 0.732], ["Al", "4c", 0.3076, 0, 0.3641]], "relaxed_in": "r²SCAN", "starting_structure": "a calculated one from the Open Quantum Materials Database"}, "values": {"filled_shells": {"Ir 5d": {"electrons_per_atom": 8.4, "centre_eV": -2.81, "lower_mark_eV": -4.6, "upper_mark_eV": -1.3}, "Pd 4d": {"electrons_per_atom": 9.4, "centre_eV": -3.85, "lower_mark_eV": -5.1, "upper_mark_eV": -2.7}, "Al 3p": {"electrons_per_atom": 2.4, "centre_eV": -2.75, "lower_mark_eV": -6.3, "upper_mark_eV": -0.5}}, "states_at_the_fermi_level_per_eV_per_atom": 0.45, "mean_states_per_eV_per_atom_in_ranges_from_the_fermi_level": {"−1.5 to 0 eV": 0.51, "−0.3 to 0 eV": 0.44, "0 to 0.3 eV": 0.47, "0 to 1.5 eV": 0.37}, "shares_at_the_fermi_level_percent": {"Al 3p": 46, "Sr 4d": 25, "Ir 5d": 12, "Pd 4d": 4, "the rest": 13}, "states_at_the_fermi_level_per_eV_per_atom_of_its_element": {"Sr 4d": 0.46, "Ir 5d": 0.43, "Pd 4d": 0.13, "Al 3p": 0.42}}, "ground_state": {"method": "r²SCAN", "program": "our DFT code", "energy_above_hull_meV_per_atom": 1, "magnetic_order": "none"}, "notes_on_the_results": {"notes": ["Within 1.5 eV of the Fermi level the density of states, per eV and atom and averaged over about 0.1 eV, is highest (0.71) at −0.70 eV. It stays above half of that from −1.78 to +0.83 eV, which reaches beyond those 1.5 eV. Within 1.5 eV of the Fermi level it is lowest (0.24) at the upper end of that range."]}, "run_times": {"this_property": ["Our DFT code, r²SCAN single point with density of states, 2 runs (8 atoms, 405 k-points, 2,601-point k-mesh for the density of states): 33 to 46 s each on 16 vCPUs (AMD EPYC).", "Of these, the runs added for the analysis of the shells (methods run: r²SCAN) used 8.8 vCPU-minutes.", "Of these, the runs added for the analysis of the Fermi level (methods run: r²SCAN) used 12 vCPU-minutes.", "A calculation may also rest on runs that weren't added for it."]}}